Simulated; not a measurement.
{"formula": "Mg2GeS4", "space_group": "Pnma", "property": "band gap under pressure", "method": {"name": "r²SCAN, from cells of slightly less and more volume with the shape and atoms relaxed, at 0 K", "program": "dft", "known_error": "In our tests of r²SCAN on nine mostly stiff crystals without moments, the gap's dE/d ln V was on average 1.0 eV from the measured one and its dE/dP 7 meV per GPa, though a soft crystal's error per GPa can be many times that."}, "notes": ["The remaining notes are on the crystal's structure and ground state.", "The gap in r²SCAN is typically 20 to 30% too narrow, by our tests."], "caution": "Some of these results are doubtful; see the notes after them.", "structure": {"cell": {"a": 12.83, "b": 7.463, "c": 6.024}, "sites": [["Mg", "4a", 0, 0, 0], ["Mg", "4c", 0.2307, 0.25, 0.4957], ["Ge", "4c", 0.4107, 0.25, 0.913], ["S", "4c", 0.0685, 0.25, 0.744], ["S", "4c", 0.4075, 0.25, 0.2763], ["S", "8d", 0.167, 0.5179, 0.2492]], "relaxed_in": "r²SCAN", "starting_structure": "a calculated one from the Materials Project"}, "values": {"gap_slope_with_pressure_meV_per_GPa": -3.8, "gap_slope_with_log_volume_eV": 0.22, "least_direct_gap_slope_with_log_volume_eV": 0.34, "hydrostatic_bulk_modulus_GPa": 57.3}, "ground_state": {"method": "r²SCAN", "program": "dft", "energy_above_hull_meV_per_atom": 0, "band_gap_eV": 2.78, "magnetic_order": "none"}, "notes_on_the_results": {"notes": ["With 2% less and more volume (steps of 0.02 in ln V), and the shape and atoms relaxed, the pressure changes by +1.20 and −1.10 GPa, which is a bulk modulus of 57.3 GPa. Each 1% of volume changes a by 0.38%, b by 0.39% and c by 0.23%.", "The r²SCAN gap changes by −4 meV when squeezed and by +4 meV when stretched, so dE/d ln V is 0.22 eV and dE/dP is −3.8 meV per GPa.", "The least direct gap changes by −8 meV when squeezed and by +6 meV when stretched, so its dE/d ln V is 0.34 eV and its dE/dP is −6.0 meV per GPa.", "A slope of under 1 eV in the volume is within the method's error, so even its sign is unsure."]}, "run_times": {"this_property": ["r²SCAN relaxation in a fixed cell, 6 runs (28 atoms, 90 k-points): from 17 s (1 step) to 46 s (5 steps) on 16 vCPUs (AMD EPYC), summing to 3.0 min.", "r²SCAN single point with band energies, 3 runs (28 atoms, 18 k-points, bands at 35 k-points): 15 to 22 s each on 16 vCPUs, summing to 52 s.", "Together these used 62 vCPU-minutes."]}}